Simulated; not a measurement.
{"material": "amorphous Al₄₂Y₃₂Hf₂₆ oxynitride with 35% N", "nominal_atomic_percent": {"Al": 17.59, "Hf": 10.89, "N": 20.34, "O": 37.77, "Y": 13.4}, "how_its_cells_were_made": "The learned potential PET-MAD-S 1.6 cooled 6 melts of about 98 atoms (starting temperature 4200 to 4500 K) at 91 to 99 K/ps, with its pressure corrected to DFT's, to 45% of their starting temperature, and then to 300 K in a few ps. VASP, in r²SCAN+rVV10 without spin, then relaxed each glass's atoms and volume at 0 K. Springs kept the hot anions from pairing. So fast a quench leaves more disorder than a real glass has, and the composition may really crystallise or unmix.", "cell": "Number 5 of 6. One cell's values scatter about the glass's.", "atoms_in_the_cell": {"Al": 17, "Hf": 11, "N": 20, "O": 37, "Y": 13}, "structure": {"method": "A learned potential's quench, last relaxed in r²SCAN+rVV10 by our DFT code.", "cubic_cell_side_angstrom": 10.826, "positions_angstrom": {"Al": [[4.06, 3.31, 0.03], [2.69, 0.09, 2.2], [4.16, 7.01, 6.9], [7.87, 10.53, 6.95], [2.38, 8.51, 4.74], [5.25, 8.07, 4.81], [2.23, 9.85, 9.93], [8.72, 1.81, 2.35], [9.31, 1.25, 8.97], [9.91, 8.82, 9.32], [1.96, 3.96, 2.05], [9.19, 7.19, 2.64], [8.23, 4.59, 2.51], [7.41, 3.17, 10.58], [5.24, 5.55, 9.45], [7.92, 6.37, 10.74], [1.37, 7.04, 8.55]], "Hf": [[4.55, 8.18, 10.16], [2.84, 1.67, 8.04], [6.7, 5.65, 4.78], [1.87, 7.41, 2.07], [4.92, 3.53, 6.61], [2.16, 2.2, 4.93], [0.37, 1.06, 0.22], [10.62, 4.35, 4.38], [7.75, 4.56, 7.89], [7.75, 10.25, 4.05], [2.45, 5.43, 5.39]], "N": [[9.33, 0.67, 7.28], [9.89, 10.55, 9.91], [0.33, 5.42, 5.93], [5.75, 4.21, 8.32], [8.77, 5.95, 4.08], [4.51, 5.4, 5.72], [2.61, 3.34, 6.81], [1.75, 4.02, 3.87], [8.97, 5.89, 1.39], [5.02, 7.15, 8.49], [9.87, 0.64, 1.65], [1.7, 10.41, 0.77], [6.07, 6.49, 0.06], [8.48, 8.0, 10.0], [8.22, 4.69, 9.84], [4.75, 1.5, 7.58], [0.09, 8.25, 7.94], [7.2, 0.77, 2.64], [2.32, 6.84, 3.91], [3.85, 8.58, 5.85]], "O": [[5.6, 7.08, 3.4], [6.45, 4.5, 2.95], [2.68, 9.37, 3.15], [5.74, 2.77, 0.3], [2.36, 0.57, 6.22], [2.31, 8.04, 9.77], [3.91, 4.98, 10.44], [9.16, 3.38, 7.31], [1.55, 0.17, 8.76], [6.88, 3.83, 5.78], [4.35, 0.48, 2.0], [2.47, 6.53, 7.23], [9.01, 3.19, 3.56], [8.27, 8.78, 2.67], [10.79, 8.02, 2.43], [3.68, 3.56, 1.78], [8.32, 3.18, 1.27], [7.72, 1.62, 9.74], [10.54, 2.48, 9.51], [0.85, 2.98, 1.1], [6.63, 10.09, 8.09], [3.95, 10.01, 9.56], [6.03, 9.55, 0.17], [0.13, 2.65, 5.46], [4.29, 2.06, 4.69], [7.0, 0.61, 5.67], [9.5, 0.29, 4.44], [1.49, 5.57, 1.43], [8.33, 6.27, 7.17], [0.71, 9.0, 5.15], [8.35, 9.04, 6.12], [0.62, 5.52, 9.15], [3.31, 2.04, 9.97], [3.82, 7.74, 1.24], [5.76, 9.64, 4.23], [6.31, 7.3, 5.92], [1.73, 1.01, 3.34]], "Y": [[0.43, 3.94, 7.61], [7.13, 7.94, 7.98], [10.44, 4.57, 0.03], [5.22, 9.31, 2.15], [5.56, 0.71, 9.55], [5.44, 2.24, 2.72], [4.88, 5.74, 1.72], [0.14, 10.19, 3.15], [9.92, 7.32, 6.0], [8.27, 10.0, 0.59], [0.4, 10.32, 6.93], [4.69, 0.08, 5.89], [8.71, 2.12, 5.64]]}}, "density": {"method": "The volume that VASP's r²SCAN+rVV10 gave after the learned potential's quench.", "known_error": "It was 4% from the measured density (root mean square) in 45 oxide glasses and dense films.", "g_per_cm3": 5.82}, "thermal_conductivity": {"method": "Calculated by the harmonic theory of Allen and Feldman, in r²SCAN+rVV10 without spin, by our plane-wave PAW DFT code. That relaxed the cell's atoms again at its volume, to 0.003 eV/Å, and found its force constants by perturbation theory, at 500 eV and Γ. They were interpolated to 4×4×4 wavevectors, with the long-ranged forces of the Born charges. A mode's diffusivity sums its couplings to the others by the heat flux, and we gave that sum's delta function a Gaussian's standard deviation of 1.3 meV, which is four spacings of the lower half of the modes. The modes have Bose–Einstein statistics, and the structure is frozen at every temperature. Anharmonicity, the long free paths of sound waves, any electrons' heat and a film's interfaces are left out.", "known_error": "It usually reads low, and it failed its check on films. For about 55 bulk oxide glasses at room temperature, it gave a median 0.8 of the measured value, and 0.65 to 1.1 for eight in ten. About a quarter of those were measured as diffusivities, which we multiplied by our own heat capacities. For 19 oxide and nitride films the median was 0.8 too, but that range was 0.5 to 1.6, and it predicted the changes between one laboratory's films no better than assuming none. In–Zn and In–Ga–Zn oxides read 0.45 to 0.75, and no oxide of Hf or Zr could be checked. Other temperatures are nearly unchecked, and the cold values can be much lower still, as Si₃N₄'s was at 100 K.", "at_300_k_w_per_m_k": 0.8, "along_x_y_and_z_at_300_k_w_per_m_k": [0.808, 0.827, 0.766], "by_temperature_w_per_m_k": {"100 K": 0.387, "150 K": 0.539, "200 K": 0.654, "250 K": 0.739, "300 K": 0.8, "400 K": 0.88, "500 K": 0.925, "600 K": 0.952}}, "dielectric_response": {"method": "Perturbation theory in r²SCAN+rVV10 by our DFT code, on a shifted 2×2×2 mesh, with the ions' part from the harmonic modes at Γ. One soft mode can dominate that part in a cell.", "known_error": "These weren't themselves checked against measurements. In 356 oxide cells both constants were a median 2% above those of a method in VASP, whose static constant erred by about 25% against measured oxides. That one was 1.6 to 1.8 times too high for five of nine films with much La or Zr, and only 0.4 to 0.6 of the four highest measured constants, those of Nb₂O₅, SrTa₂O₆, LaLuO₃ and a bismuth borate.", "electronic_dielectric_constant": 4.37, "static_dielectric_constant": 18.5, "mean_born_charges_e": {"Al": 2.65, "Hf": 4.39, "N": -2.76, "O": -2.36, "Y": 3.77}}, "run_times": ["r²SCAN+rVV10 relaxation, perturbation theory with a field and Allen–Feldman sums in our DFT code (98 atoms): 573 s on 16 vCPUs (AMD EPYC)."]}